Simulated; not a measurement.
{"material": "Zn(0001) on Al-ended Ti₂AlC(0001) (211 MAX structure)", "family": "metal films on conducting carbides and nitrides", "design": {"metal": "Zn(0001)", "substrate": "Ti2AlC(0001):Al"}, "interface": "Zn(0001) on Al-ended Ti₂AlC(0001) (211 MAX structure)", "metal_structure": "hcp", "model": "A clean film on a clean face, at 0 K. It is strained to a common cell with at least six of its atoms to a layer, and never to a smaller one or a multiple of that, even where the two lattices match, so it usually meets the face at many different sites. The work of adhesion is the work to part them, or twice the metal's surface energy if that is less. The contact angle follows from it by the Young–Dupré equation.", "method": "r²SCAN+rVV10 with PAW at 450 eV, in the DFT code. The learned potential PET-MAD searched for the face's reconstruction and the film's placing, and DFT relaxed the lowest that it found, with the ceramic's lower half held and the film's outer layers rigid. There is no dipole correction. The metal's surface energy is for the film's own strain, by r²SCAN+rVV10, with its own PAW datasets and a smooth cutoff centred on 360 eV. The crystal was strained in the plane as the film is, and its planes' spacing was relaxed. A slab of eight such planes, with one cell in the plane and so no room to reconstruct, was relaxed, and counted from that crystal. With no strain that method gives 0.58 J/m², against 0.58 at 450 eV in the DFT code. Each material's crystal, the ceramic's surface energy and an insulator's band edges were calculated once beforehand, and aren't among this design's timed runs. The crystals and edges are from the DFT code, and a surface energy whose method isn't given above is from the DFT code.", "check_against_measurements": {"summary": "The work of adhesion was compared with published wetting, mostly read at second hand (Samsonov 1980, Xiao 1996, Nicholas 1998, Frage 2002, and others). Nearly all is of liquid drops, whose works were divided by 0.78, the median ratio of the liquids' measured tensions to the calculated surface energies. Only six pairs on these crystals were scored, too few for a verdict. Changes between Ag, Cu, Co and Ni on TiN were 0.89 J/m² off, against 1.68 for predicting none. The one change of substrate was 2.7 J/m² off, against a single doubtful angle for Co on ZrN, so the least change is supported only for a change of metal. On TiN and TiC, Ag, Cu, Co and Sn came out 0.5 to 1.2 J/m² too high. Pairs that reacted in the laboratory or were disputed were left out, though some are allowed here, such as Co on TiC. The angle was not scored, and the height is unchecked. Those six are all on the rock salt structure. Two that were found later, Cu on Mo₂C and Ag on Ti₂SnC, were missed by 0.1 and 0.2 J/m². The second was calculated to wet fully, so its value is just twice silver's surface energy. The other structures are unchecked, as are films of Sb, Bi and compounds.", "properties": {"work of adhesion": {"bar": "missed, with an error in a change of 1.30 J/m² where at most 0.45 was allowed, on 4 independent changes where 8 were needed", "least_change_taken_as_resolved": "1.5 J/m²"}}}, "warnings": ["This face's ending names its highest atoms, or an ionic crystal's highest cation, which needn't make up its whole outer plane."], "caution": "Some of these results are doubtful; see the notes after them.", "work_of_adhesion_J_per_m2": 1.28, "work_to_part_J_per_m2": 1.73, "work_to_part_before_sides_relax_J_per_m2": 1.84, "work_to_part_by_PET_MAD_J_per_m2": 1.52, "given_back_as_sides_relax_J_per_m2": {"film": 0.09, "ceramic": 0.01}, "contact_angle_degrees": 0, "metal_surface_energy_J_per_m2": 0.64, "ceramic_surface_energy_mean_of_both_faces_J_per_m2": 2.33, "first_layer_above_highest_ceramic_atom_angstrom": 2.29, "first_layer_to_nearest_ceramic_atom": {"Zn–Al": {"least_angstrom": 2.54, "mean_angstrom": 2.62, "film_atoms": 9, "film_atoms_near_the_least": 9, "near_means_within_angstrom": 0.35}, "Zn–Ti": {"least_angstrom": 4.44, "mean_angstrom": 4.67, "film_atoms": 9, "film_atoms_near_the_least": 6, "near_means_within_angstrom": 0.35}, "Zn–C": {"least_angstrom": 5.68, "mean_angstrom": 5.8, "film_atoms": 9, "film_atoms_near_the_least": 9, "near_means_within_angstrom": 0.35}}, "in_the_top_angstrom_of_a_cell_of_the_bare_face": "1 Al", "area_angstrom2": 56.4, "film_principal_strains": [0.0274, 0.0274], "angle_as_laid_between_film_shortest_in_plane_bond_and_face_shortest_repeat_degrees": 19.1, "k_mesh": [4, 4, 1], "crystals": ["Ti₂AlC is indexed in P63/mmc, with a = 3.049 Å, c = 13.687 Å, as DFT relaxed it. It started from the Materials Project's entry mp-12990, which PET-MAD relaxed first."], "structure_relaxed_by_PET_MAD": {"cell_angstrom": [[-1.525, 7.923, 0.0], [-7.624, 2.641, 0.0], [0.0, 0.0, 31.539]], "elements": ["Al", "Al", "Al", "Al", "Al", "Al", "Al", "Ti", "Ti", "Ti", "Ti", "Ti", "Ti", "Ti", "C", "C", "C", "C", "C", "C", "C", "Ti", "Ti", "Ti", "Ti", "Ti", "Ti", "Ti", "Al", "Al", "Al", "Al", "Al", "Al", "Al", "Ti", "Ti", "Ti", "Ti", "Ti", "Ti", "Ti", "C", "C", "C", "C", "C", "C", "C", "Ti", "Ti", "Ti", "Ti", "Ti", "Ti", "Ti", "Zn", "Zn", "Zn", "Zn", "Zn", "Zn", "Zn", "Zn", "Zn", "Zn", "Zn", "Zn", "Zn", "Zn", "Zn", "Zn", "Zn", "Zn", "Zn", "Zn", "Zn", "Zn", "Zn", "Zn", "Zn", "Zn", "Zn", "Zn", "Zn", "Zn", "Zn", "Zn", "Zn", "Zn", "Zn", "Zn"], "positions_angstrom": [[-3.029, 3.483, 16.858], [-7.635, 6.169, 16.87], [-1.629, 0.868, 16.874], [-6.099, 3.581, 16.86], [-1.469, 6.246, 16.874], [-6.147, 8.784, 16.858], [-4.502, 6.074, 16.872], [-1.526, 4.403, 14.642], [-6.099, 7.036, 14.643], [-7.632, 4.403, 14.642], [-4.567, 4.393, 14.634], [-7.625, 9.697, 14.636], [-3.065, 1.754, 14.636], [-3.05, 7.041, 14.649], [-7.624, 7.921, 13.489], [-4.577, 7.917, 13.485], [-6.102, 5.279, 13.487], [-3.048, 5.28, 13.484], [-4.577, 2.639, 13.474], [-1.529, 2.64, 13.487], [-0.004, 0.001, 13.485], [-3.049, 3.519, 12.33], [-7.626, 6.16, 12.335], [-1.529, 0.878, 12.334], [-6.104, 3.522, 12.33], [-1.526, 6.161, 12.334], [-6.103, 8.798, 12.33], [-4.576, 6.159, 12.334], [-1.525, 4.401, 10.059], [-6.099, 7.042, 10.059], [-7.624, 4.401, 10.059], [-4.574, 4.401, 10.059], [-7.624, 9.683, 10.059], [-3.049, 1.761, 10.059], [-3.049, 7.042, 10.059], [-3.05, 3.52, 7.792], [-7.624, 6.161, 7.792], [-1.525, 0.88, 7.792], [-6.1, 3.52, 7.792], [-1.525, 6.161, 7.792], [-6.1, 8.802, 7.792], [-4.575, 6.161, 7.792], [-7.624, 7.922, 6.618], [-4.575, 7.922, 6.618], [-6.099, 5.281, 6.618], [-3.05, 5.281, 6.618], [-4.575, 2.641, 6.618], [-1.525, 2.641, 6.618], [-1.525, 7.922, 6.618], [-1.525, 4.401, 5.5], [-6.099, 7.042, 5.5], [-7.624, 4.401, 5.5], [-4.575, 4.401, 5.5], [-7.624, 9.683, 5.5], [-3.05, 1.761, 5.5], [-3.05, 7.042, 5.5], [-13.336, 14.782, 19.096], [-10.715, 13.865, 19.12], [-15.852, 15.582, 19.124], [-12.692, 12.099, 19.129], [-10.22, 11.183, 19.342], [-15.339, 12.875, 19.132], [-13.781, 17.385, 19.307], [-11.262, 16.478, 19.318], [-16.308, 18.211, 19.116], [-14.775, 14.438, 21.375], [-12.262, 13.519, 21.374], [-9.706, 12.68, 21.419], [-14.32, 11.794, 21.377], [-11.791, 10.904, 21.455], [-9.194, 10.044, 21.457], [-15.326, 17.065, 21.408], [-12.754, 16.152, 21.446], [-10.217, 15.28, 21.41], [-13.281, 14.718, 23.668], [-10.74, 13.838, 23.668], [-15.822, 15.598, 23.668], [-12.773, 12.077, 23.668], [-10.232, 11.197, 23.668], [-15.314, 12.958, 23.668], [-13.789, 17.359, 23.668], [-11.248, 16.479, 23.668], [-16.33, 18.239, 23.668], [-14.806, 14.425, 26.039], [-12.264, 13.544, 26.039], [-9.723, 12.664, 26.039], [-14.297, 11.784, 26.039], [-11.756, 10.904, 26.039], [-9.215, 10.023, 26.039], [-15.314, 17.066, 26.039], [-12.773, 16.185, 26.039], [-10.232, 15.305, 26.039]]}, "structure_relaxed_by_DFT": {"cell_angstrom": [[-1.525, 7.923, 0.0], [-7.624, 2.641, 0.0], [0.0, 0.0, 31.539]], "elements": ["Al", "Al", "Al", "Al", "Al", "Al", "Al", "Ti", "Ti", "Ti", "Ti", "Ti", "Ti", "Ti", "C", "C", "C", "C", "C", "C", "C", "Ti", "Ti", "Ti", "Ti", "Ti", "Ti", "Ti", "Al", "Al", "Al", "Al", "Al", "Al", "Al", "Ti", "Ti", "Ti", "Ti", "Ti", "Ti", "Ti", "C", "C", "C", "C", "C", "C", "C", "Ti", "Ti", "Ti", "Ti", "Ti", "Ti", "Ti", "Zn", "Zn", "Zn", "Zn", "Zn", "Zn", "Zn", "Zn", "Zn", "Zn", "Zn", "Zn", "Zn", "Zn", "Zn", "Zn", "Zn", "Zn", "Zn", "Zn", "Zn", "Zn", "Zn", "Zn", "Zn", "Zn", "Zn", "Zn", "Zn", "Zn", "Zn", "Zn", "Zn", "Zn", "Zn", "Zn"], "positions_angstrom": [[-2.994, 3.483, 16.854], [-7.641, 6.183, 16.876], [-1.613, 0.861, 16.858], [-6.1, 3.61, 16.857], [-1.503, 6.236, 16.853], [-6.171, 8.759, 16.855], [-4.516, 6.115, 16.853], [-1.528, 4.401, 14.638], [-6.104, 7.039, 14.637], [-7.631, 4.406, 14.638], [-4.564, 4.393, 14.629], [-7.628, 9.701, 14.63], [-3.071, 1.753, 14.629], [-3.054, 7.043, 14.632], [-7.628, 7.926, 13.495], [-4.581, 7.92, 13.487], [-6.101, 5.281, 13.494], [-3.05, 5.282, 13.487], [-4.579, 2.642, 13.477], [-1.532, 2.64, 13.494], [-0.006, 0.006, 13.488], [-3.049, 3.522, 12.338], [-7.628, 6.164, 12.343], [-1.531, 0.883, 12.342], [-6.105, 3.527, 12.338], [-1.526, 6.165, 12.342], [-6.106, 8.8, 12.338], [-4.578, 6.161, 12.341], [-1.525, 4.401, 10.059], [-6.099, 7.042, 10.059], [-7.624, 4.401, 10.059], [-4.574, 4.401, 10.059], [-7.624, 9.683, 10.059], [-3.049, 1.761, 10.059], [-3.049, 7.042, 10.059], [-3.05, 3.52, 7.792], [-7.624, 6.161, 7.792], [-1.525, 0.88, 7.792], [-6.1, 3.52, 7.792], [-1.525, 6.161, 7.792], [-6.1, 8.802, 7.792], [-4.575, 6.161, 7.792], [-7.624, 7.922, 6.618], [-4.575, 7.922, 6.618], [-6.099, 5.281, 6.618], [-3.05, 5.281, 6.618], [-4.575, 2.641, 6.618], [-1.525, 2.641, 6.618], [-1.525, 7.922, 6.618], [-1.525, 4.401, 5.5], [-6.099, 7.042, 5.5], [-7.624, 4.401, 5.5], [-4.575, 4.401, 5.5], [-7.624, 9.683, 5.5], [-3.05, 1.761, 5.5], [-3.05, 7.042, 5.5], [-13.362, 14.792, 19.051], [-10.698, 13.874, 19.147], [-15.855, 15.58, 19.136], [-12.634, 12.117, 19.068], [-10.183, 11.166, 19.312], [-15.331, 12.819, 19.076], [-13.781, 17.408, 19.287], [-11.286, 16.454, 19.297], [-16.293, 18.198, 19.149], [-14.788, 14.417, 21.344], [-12.274, 13.531, 21.343], [-9.706, 12.67, 21.374], [-14.304, 11.801, 21.34], [-11.78, 10.916, 21.404], [-9.189, 10.029, 21.407], [-15.321, 17.072, 21.367], [-12.775, 16.152, 21.399], [-10.23, 15.287, 21.369], [-13.28, 14.716, 23.584], [-10.739, 13.836, 23.584], [-15.821, 15.597, 23.584], [-12.772, 12.076, 23.584], [-10.23, 11.195, 23.584], [-15.313, 12.956, 23.584], [-13.788, 17.357, 23.584], [-11.247, 16.477, 23.584], [-16.329, 18.238, 23.584], [-14.804, 14.423, 25.955], [-12.263, 13.543, 25.955], [-9.722, 12.662, 25.955], [-14.296, 11.782, 25.955], [-11.755, 10.902, 25.955], [-9.214, 10.022, 25.955], [-15.313, 17.064, 25.955], [-12.772, 16.184, 25.955], [-10.23, 15.303, 25.955]]}, "work_of_adhesion_is_capped": "The calculated work to part is larger than the metal's own work of cohesion, so the work of adhesion is the latter. The work to part is the interface's, and a margin of under about 0.1 J/m² doesn't settle which would break first.", "notes_on_the_results": {"warnings": ["To fit the cell, the film's area is enlarged by over 5%. The metal's surface energy is that strained film's. The comparison with measurements used unstrained ones, so it doesn't test this one.", "The work to part, the contact angle and any cap on the work of adhesion are the strained film's too. A thick film or a drop would shed the strain, and its values would need a less strained cell."]}, "run_times": ["search of a film's placings with PET-MAD (92 atoms): 28 s on 16 vCPUs (Intel Xeon).", "r²SCAN+rVV10 relaxation of a slab, 5 runs (36 to 92 atoms): 23 to 206 s each on 16 vCPUs (AMD EPYC, Intel Xeon).", "r²SCAN+rVV10 relaxation of a metal's crystal and slab, 2 runs (2 atoms): 18 to 37 s each on 16 vCPUs (AMD EPYC, Intel Xeon)."]}